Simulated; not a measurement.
{"formula": "Y3MgRhIr2In2", "space_group": "Amm2", "property": "optical response and colour of a metal", "method": {"name": "r²SCAN", "program": "dft", "known_error": "In our tests on 21 metals, its reflectance near 633 nm missed the measured one by 4 percentage points in the median, but by 19 to 28 in copper, TiN and AuAl₂, and in an earlier test by 38 in VN."}, "notes": ["The spectrum is that of independent particles, without local fields or spin–orbit coupling. The free electrons' damping isn't calculated, but taken as 0.1 eV. The transitions between bands are smeared by 0.1 eV, and their lifetimes, which would smooth peaks and dips, are left out.", "A reflectance is a flat surface's at normal incidence, and the colour is that of its mirror reflection in daylight. They and ε are means over polarisations. The film is free-standing and has that mean ε, and the sunlight is AM1.5G. The sphere is far smaller than the wavelength, and a value for a range is a mean over photon energy. The dip is the lowest clear local minimum from 390 to 750 nm, and its place is only rough.", "The lowest plasmon is taken as the first energy at which ε₁ rises through zero with an ε₂ under 2, or under 5 if that zero is sharp. The strongest peak of energy loss can lie far higher. Over 8 eV ε₁ often grazes zero, so the plasmon can be many eV wide, and another zero could have counted. Its energy hasn't been tested against measurement."], "values": {"unscreened_plasma_energy_of_free_electrons_eV": 3.07, "least_unscreened_plasma_energy_over_polarisations_eV": 2.6, "polarisation_of_plasmon_and_onset": "along a", "lowest_plasmon_eV": 13.79, "interband_onset_eV": null, "reflectance_percent": {"450 nm": 53, "550 nm": 52, "633 nm": 51, "650 nm": 53}, "permittivity_at_633_nm": {"ε1": -0.82, "ε2": 16}, "dip_in_reflectance": {"wavelength_nm": 610, "reflectance_percent": 50}, "interband_ε2": {"0.5 eV": 80, "0.75 eV": 62, "1 eV": 32, "1.25 eV": 27, "1.5 eV": 27, "2 eV": 16, "3 eV": 15, "5 eV": 7.1}, "plasmonic_quality_−ε1/ε2_at_633_nm": 0.05, "colour_CIELAB": {"L*": 77, "a*": 0, "b*": -1, "C*": 1}, "sunlight_absorbed_by_an_opaque_piece_percent": 41, "daylight_through_a_10_nm_film_percent": 25, "width_of_hyperbolic_range_eV": 0.0, "absorption_of_a_small_sphere_in_water_um2_per_um3": {"400 to 700 nm": 16, "700 to 1350 nm": 5.4}, "mean_interband_ε2_from_800_to_2500_nm": 43}, "structure": {"cell": {"a": 3.959, "b": 12.911, "c": 7.379}, "sites": [["Y", "2a", 0, 0, 0], ["Y", "4d", 0, 0.2084, 0.3911], ["Mg", "2b", 0.5, 0, 0.3488], ["Rh", "2a", 0, 0, 0.5992], ["Ir", "4e", 0.5, 0.1628, 0.0988], ["In", "4e", 0.5, 0.1276, 0.7166]], "relaxed_in": "r²SCAN", "starting_structure": "a calculated one from the Open Quantum Materials Database"}, "ground_state": {"method": "r²SCAN", "program": "dft", "energy_above_hull_meV_per_atom": 13, "magnetic_order": "none"}, "notes_on_the_results": {"notes": ["The free electrons' plasma energy is 3.07 eV (3.8 along a, 2.6 along b and 2.7 along c). The plasmon is given for light polarised along a, where the crystal conducts best. That polarisation's ε₁ first rises through zero at 1.19 eV, but with an ε₂ of 21 that is too damped to count as a plasmon. The lowest zero that is sharp, or has little loss, is the plasmon at 13.79 eV.", "For light polarised along a, the ε₂ of the transitions between bands is already over 1 at 0.3 eV, the lowest energy that is looked at, so no onset is given. A clear window, in which it stays under 1 just above the plasmon, is looked for only where the plasmon lies under 5 eV.", "At 633 nm, by axis, ε is −0.96 + 18i along a, −2.2 + 15i along b and 0.70 + 15i along c. Depending on the polarisation, it reflects 53% along a, 52% along b and 48% along c, a contrast of 5 points.", "The absorption of a small sphere of it in water has no strong, clear peak between 0.5 and 5 eV, but rises to 74 μm² per μm³ by 5 eV. The sphere's plasmon needs ε₁ near −3.5 and a small ε₂.", "From 0.31 eV to 0.62 eV, ε₁ is negative for one polarisation and positive for another, and that is the widest of several such stretches. But to count as hyperbolic it has to be larger in size than ε₂ in both, and no such range is 0.05 eV wide. Within that stretch it comes nearest at 0.46 eV, where ε is −69 + 59i along a, 19 + 97i along b and 0.18 + 115i along c."]}, "run_times": {"this_property": ["r²SCAN single point with independent-particle optics (9 atoms, 360 k-points, 180-point k-mesh for the optics, 146 bands, k·p interpolation between the k-points): 1.8 min on 4 vCPUs (AMD EPYC)."]}}